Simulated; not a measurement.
{"formula": "CuF2·2H2O", "space_group": "C2/m", "property": "electric field gradients and quadrupole couplings", "method": {"name": "r²SCAN+U+rVV10 (U = 3 eV on Cu)", "program": "dft", "known_error": "In our tests on 74 crystals, none a known magnet or with a U, 83 quadrupole couplings lay typically 10% from the measured ones, but small ones can be far off, and in four salts with nearly degenerate d orbitals Fe's Mössbauer splittings were mostly 1.6 to 3 times too large."}, "notes": ["The gradients are for atoms at rest. Vzz is the tensor's principal value of largest size. A coupling is the size of eQVzz/h, for the isotope's tabulated quadrupole moment Q (Stone, IAEA, INDC(NDS)-0833, 2021).", "The gradients are those of the magnetic state, whose order, uneven filling of the orbitals or slight distortion can give a site a gradient or an asymmetry that the structure's symmetry forbids. Where it makes a site's atoms differ, the largest is given. An NQR line leaves out the hyperfine field of that order, which would split it.", "Our tests had no ²H. Where water or a CH₃, NH₃ or NH₄ group turns, a measured coupling is an average, and can be far smaller.", "The remaining notes are on the crystal's structure and ground state.", "In our tests on ten oxides and oxychlorides of divalent Cu, the gap in r²SCAN with a U missed measured ones by 0.4 eV on average, and was from 1.0 too narrow to 0.4 too wide.", "r²SCAN+U+rVV10 can choose the wrong magnetic order, or give one to a crystal that really has none."], "caution": "The crystal's structure or ground state is in some doubt; see the notes after the results.", "values": {"sites": {"Cu": {"Vzz_1e21_V_per_m2": -20.9, "asymmetry": 0.09, "Vzz_axis": "at 89° to its shortest bond (to F)", "isotope": "63Cu", "quadrupole_coupling_size_MHz": 111, "highest_NQR_line_MHz": 55.6}, "O": {"Vzz_1e21_V_per_m2": -15.7, "asymmetry": 0.44, "isotope": "17O", "quadrupole_coupling_size_MHz": 9.71, "highest_NQR_line_MHz": 2.81}, "H": {"Vzz_1e21_V_per_m2": 3.3, "asymmetry": 0.17, "isotope": "2H", "quadrupole_coupling_size_MHz": 0.228, "highest_NQR_line_MHz": 0.18}, "F": {"Vzz_1e21_V_per_m2": 7.78, "asymmetry": 0.1}}}, "structure": {"cell": {"a": 6.363, "b": 7.368, "c": 3.202, "beta": 106.04}, "sites": [["Cu", "2a", 0, 0, 0], ["O", "4g", 0, 0.2608, 0], ["H", "8j", 0.1063, 0.3377, 0.2049], ["F", "4i", 0.2334, 0, 0.5289]], "relaxed_in": "r²SCAN+U+rVV10 (U = 3 eV on Cu)", "starting_structure": "a calculated one from the Materials Project"}, "ground_state": {"method": "r²SCAN+U+rVV10", "program": "dft", "energy_above_hull_meV_per_atom": 0, "magnetic_order": "antiferromagnetic"}, "notes_on_the_results": {"notes": ["By Löwdin's projections, Cu's d orbitals hold 9.17 electrons, and dxy + dx²−y² − (dxz + dyz)/2 − dz² is −0.76, with z along the axis of Vzz. These counts move charge from anions to cations, so they compare only between sites with like neighbours, and to about 0.03 electron. A positive imbalance makes Vzz more positive, but uneven p orbitals, which aren't counted, often outweigh it.", "The remaining notes are on the crystal's structure and ground state.", "The electrons with a U may settle in several states, and this is the lowest that a search found in this cell."]}, "run_times": {"this_property": ["r²SCAN+U+rVV10 single point with electric field gradients (18 atoms, 252 k-points, spin-polarised): 29 s on 16 vCPUs (AMD EPYC).", "r²SCAN+U+rVV10 single point (18 atoms, 252 k-points, spin-polarised): 29 s on 16 vCPUs (AMD EPYC).", "Together these used 15 vCPU-minutes."]}}